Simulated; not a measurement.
{"series": "Core levels of the products of the adsorption of water and the alcohols, ROH, on bare monoclinic ZrO₂(-111)", "what_changes": "the group R", "about": "These values are gathered from the members' own records, and the series may have further members that aren't given here. A pair of members is compared in the methods that have both. The methods disagree on it if two put it in opposite orders, each by more than any stated margin, and it's otherwise too close to tell if one is within that margin. Signs are counted likewise. A percentage is null where the mean size is within the margin. Agreement between methods doesn't show that they're right.", "quantities": [{"quantity": "O 1s binding energy from the clean face's vacuum level, in eV", "methods_and_checks": ["Plane-wave PAW DFT in VASP 6.6.1, as the difference of total energies with and without a core hole, corrected on a surface for the hole's periodic images. Each functional takes the same structure, which r²SCAN+rVV10 in our DFT code relaxed, mostly from a learned potential's proposal. Each element's binding energies are tied to one measured line, so the functionals' agreement on their size shows little, and it's their changes between members that test them. The runs have a frozen core, and on our test molecules r²SCAN's 2p shifts of Al, Si, P and S were on average 6 to 7% larger than all-electron PySCF's, by up to 0.6 eV, and some metals' were off by as large a share or more. A small shift whose initial- and final-state parts nearly cancel can be off by a larger one. A member with unlike atoms of an element gives the sort that its note names. Unless the quantity names an element, that atom can be of another element from one member to the next, as the one that binds comes first. Outside metals each face has its own zero, its vacuum level, so a change of binding energy between faces includes that of their potentials, and spectra wouldn't show it as it stands. Members can differ in their site and coverage, and their own records have the known errors."], "members": [{"member": "H2O", "note": "1s of O in OH, bonded to H, and to Zr of the surface; its sort is unchecked against measurements", "r²SCAN": 535.87, "HSE06": 535.84, "PBEsol": 535.96}, {"member": "tBuOH", "note": "1s of O in C4H9O, bonded to C, and to Zr of the surface; its sort is unchecked against measurements", "r²SCAN": 535.68, "HSE06": 535.64, "PBEsol": 535.87}], "agreement": {"margin": 0.1, "all methods": {"on_each_member's_sign": {"agree": 2, "disagree": 0}, "on_each_pair's_order": {"agree": 0, "disagree": 0, "too_close_to_tell": 1}}, "HSE06 against r²SCAN": {"on_each_member's_sign": {"agree": 2, "disagree": 0}, "on_each_pair's_order": {"agree": 1, "disagree": 0}, "mean_difference": -0.035, "mean_absolute_difference_as_percent_of_the_mean_size": 0.0, "mean_absolute_difference_in_changes_between_members_as_percent_of_their_mean_size": 5.3}, "PBEsol against r²SCAN": {"on_each_member's_sign": {"agree": 2, "disagree": 0}, "on_each_pair's_order": {"agree": 0, "disagree": 0, "too_close_to_tell": 1}, "mean_difference": 0.14, "mean_absolute_difference_as_percent_of_the_mean_size": 0.0, "mean_absolute_difference_in_changes_between_members_as_percent_of_their_mean_size": 52.6}}}, {"quantity": "shift of the named atom's line from the free molecule's, in eV", "methods_and_checks": ["Plane-wave PAW DFT in VASP 6.6.1, as the difference of total energies with and without a core hole, corrected on a surface for the hole's periodic images. Each functional takes the same structure, which r²SCAN+rVV10 in our DFT code relaxed, mostly from a learned potential's proposal. Each element's binding energies are tied to one measured line, so the functionals' agreement on their size shows little, and it's their changes between members that test them. The runs have a frozen core, and on our test molecules r²SCAN's 2p shifts of Al, Si, P and S were on average 6 to 7% larger than all-electron PySCF's, by up to 0.6 eV, and some metals' were off by as large a share or more. A small shift whose initial- and final-state parts nearly cancel can be off by a larger one. A member with unlike atoms of an element gives the sort that its note names. Unless the quantity names an element, that atom can be of another element from one member to the next, as the one that binds comes first. Outside metals each face has its own zero, its vacuum level, so a change of binding energy between faces includes that of their potentials, and spectra wouldn't show it as it stands. Members can differ in their site and coverage, and their own records have the known errors."], "members": [{"member": "H2O", "note": "1s of O in OH, bonded to H, and to Zr of the surface; counted from free H2O's O bonded to 2 H; its sort is unchecked against measurements", "r²SCAN": -4.03, "HSE06": -4.06, "PBEsol": -3.94}, {"member": "tBuOH", "note": "1s of O in C4H9O, bonded to C, and to Zr of the surface; counted from free tBuOH's O bonded to H and C; its sort is unchecked against measurements", "r²SCAN": -2.6, "HSE06": -2.63, "PBEsol": -2.47}], "agreement": {"margin": 0.1, "all methods": {"on_each_member's_sign": {"agree": 2, "disagree": 0}, "on_each_pair's_order": {"agree": 1, "disagree": 0}}, "HSE06 against r²SCAN": {"on_each_member's_sign": {"agree": 2, "disagree": 0}, "on_each_pair's_order": {"agree": 1, "disagree": 0}, "mean_difference": -0.03, "mean_absolute_difference_as_percent_of_the_mean_size": 0.9, "mean_absolute_difference_in_changes_between_members_as_percent_of_their_mean_size": 0.0}, "PBEsol against r²SCAN": {"on_each_member's_sign": {"agree": 2, "disagree": 0}, "on_each_pair's_order": {"agree": 1, "disagree": 0}, "mean_difference": 0.11, "mean_absolute_difference_as_percent_of_the_mean_size": 3.3, "mean_absolute_difference_in_changes_between_members_as_percent_of_their_mean_size": 2.8}}}, {"quantity": "shift from the substrate's own line, of a surface atom that the species has changed, in eV", "methods_and_checks": ["Plane-wave PAW DFT in VASP 6.6.1, as the difference of total energies with and without a core hole, corrected on a surface for the hole's periodic images. Each functional takes the same structure, which r²SCAN+rVV10 in our DFT code relaxed, mostly from a learned potential's proposal. Each element's binding energies are tied to one measured line, so the functionals' agreement on their size shows little, and it's their changes between members that test them. The runs have a frozen core, and on our test molecules r²SCAN's 2p shifts of Al, Si, P and S were on average 6 to 7% larger than all-electron PySCF's, by up to 0.6 eV, and some metals' were off by as large a share or more. A small shift whose initial- and final-state parts nearly cancel can be off by a larger one. A member with unlike atoms of an element gives the sort that its note names. Unless the quantity names an element, that atom can be of another element from one member to the next, as the one that binds comes first. Outside metals each face has its own zero, its vacuum level, so a change of binding energy between faces includes that of their potentials, and spectra wouldn't show it as it stands. Members can differ in their site and coverage, and their own records have the known errors."], "members": [{"member": "H2O", "note": "3d5/2 of surface Zr bonded to 6 O, and to O of the species; its sort is unchecked against measurements", "r²SCAN": -0.16, "HSE06": -0.17, "PBEsol": -0.16}, {"member": "tBuOH", "note": "3d5/2 of surface Zr bonded to 5 O, and to O of the species; its sort is unchecked against measurements", "r²SCAN": -0.14, "HSE06": -0.13, "PBEsol": -0.14}], "agreement": {"margin": 0.1, "all methods": {"on_each_member's_sign": {"agree": 2, "disagree": 0}, "on_each_pair's_order": {"agree": 0, "disagree": 0, "too_close_to_tell": 1}}, "HSE06 against r²SCAN": {"on_each_member's_sign": {"agree": 2, "disagree": 0}, "on_each_pair's_order": {"agree": 0, "disagree": 0, "too_close_to_tell": 1}, "mean_difference": 0.0, "mean_absolute_difference_as_percent_of_the_mean_size": 6.7, "mean_absolute_difference_in_changes_between_members_as_percent_of_their_mean_size": null}, "PBEsol against r²SCAN": {"on_each_member's_sign": {"agree": 2, "disagree": 0}, "on_each_pair's_order": {"agree": 0, "disagree": 0, "too_close_to_tell": 1}, "mean_difference": 0.0, "mean_absolute_difference_as_percent_of_the_mean_size": 0.0, "mean_absolute_difference_in_changes_between_members_as_percent_of_their_mean_size": null}}}]}